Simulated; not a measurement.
{"title": "SiH₃* + H* → SiH₂* + H₂(g), at the two atoms of one dimer (Ge–SiH₃ and Ge–H) on otherwise H-covered Si(001)-2×1", "sort": "elimination from an adsorbed fragment", "process": "epitaxy on Si from the vapour, or its doping, pretreatment or contamination", "equation": "SiH₃* + H* → SiH₂* + H₂(g)", "surface": "H-covered Si(001)-2×1: rows of dimers, eight to a cell. Each dangling bond bears H, except at the reacting site. The site is the two atoms of one dimer (Ge and Ge), of which the first bears SiH₃ and the second H. In the equation, * marks a group on the surface.", "series": [{"series": "elimination from an adsorbed fragment, as the site's atoms change (reaction: SiH₃* + H* → SiH₂* + H₂(g); crystal: Si; face: (001)-2×1; cover of the other sites: H; site: the two atoms of one dimer)", "what_changes": "the site's atoms", "here": "at the two atoms of one dimer (Ge–SiH₃ and Ge–H)"}, {"series": "elimination from an adsorbed fragment, as the reaction changes (crystal: Si; face: (001)-2×1; cover of the other sites: H; site: the two atoms of one dimer; site's atoms: Ge and Ge)", "what_changes": "the reaction", "here": "SiH₃* + H* → SiH₂* + H₂(g), at the two atoms of one dimer (Ge–SiH₃ and Ge–H)"}, {"series": "elimination from an adsorbed fragment, as the face changes (reaction: SiH₃* + H* → SiH₂* + H₂(g); crystal: Si; cover of the other sites: H; site's atoms: Ge and Ge)", "what_changes": "the face", "here": "(001)-2×1, at the two atoms of one dimer (Ge–SiH₃ and Ge–H)"}, {"series": "elimination from an adsorbed fragment, as the site changes (reaction: SiH₃* + H* → SiH₂* + H₂(g); crystal: Si; face: (001)-2×1; cover of the other sites: H; site's atoms: Ge and Ge)", "what_changes": "the site", "here": "at the two atoms of one dimer (Ge–SiH₃ and Ge–H)"}], "method": {"slab": "The slab has 7 atomic layers, and was built at the bulk's r²SCAN+rVV10 lattice constants. Its lowest two layers are held, as is the underside's ending of H. The top's reconstruction and cover were chosen, and weren't tested against others. For this record DFT relaxed all but the 64 held atoms of the slab's 163 (Ge₂Si₁₁₁H₅₀), in a periodic cell of 15.37 by 15.37 Å at 90° (2.36 nm²) that is 27.5 Å high.", "dft": "Plane-wave PAW DFT in our DFT code, with a cutoff of 510 eV (around which the plane waves fade out), the single k-point (0.25, 0.25), Gaussian smearing of 0.02 eV and a dipole correction. Each gas is one molecule in a box, at the same cutoff. Structures were converged on r²SCAN+rVV10's own forces, to 0.03 eV/Å unless a doubt says otherwise, by our optimiser, in which a learned potential only chooses the next point. Each energy is then a single point with a search for lower electronic states, magnetic ones included. The values in HSE06-D3(BJ), rev-vdW-DF2 and RPBE are such single points on r²SCAN+rVV10's structures, and not those methods' own minima or saddles. RPBE has no dispersion term, so can put a state that dispersion binds, as it does a large adsorbed molecule, far too high.", "search": "Paths were searched with the potential PET-MAD (PET-MAD-S 1.6, learned from r²SCAN without spin), with D3(BJ) added. From 6 choices of reacting atoms it relaxed 96 poses with the bonds half made, tried to climb from 3 of them to saddles, and drove the bonds from 10 other starts, and found 11 paths, repeats included. The choices were of these sorts: the group's H leaves with the other site's H; the group's H leaves with the other site's H, and its Si atom bonds to that site. 2 of the lowest paths were then tried in DFT. The record gives one that runs downhill from the gas if there is one, and otherwise the lowest, preferring those without side reactions. Each saddle has a negative curvature in DFT, and was followed down on both sides. A lower path, or another reaction altogether, may exist.", "zero_point_terms": "They are harmonic, from the vibrations of 9 atoms at and around the reacting bonds, with all the others held. Each is for r²SCAN+rVV10's own states, and needn't suit a method whose value is between others.", "warnings": "The optimiser's points go through the program's interface for dynamics, which can warn of a trajectory's energy whenever the search jumps to an unrelated structure. A real change of electronic state at a given structure shows against its single point, and is then listed as a doubt."}, "known_errors": ["This sort of step hasn't been checked against measurements. Where 17 of our saddles' energies from the gas were set against experiments, mostly for small molecules on silicon and metals, r²SCAN+rVV10 was off by 0.38 eV on average (70% of their mean size), and too low in 16. On the same structures the error was 0.30 eV (55%) in rev-vdW-DF2, 0.28 eV (51%) in RPBE.", "In 94 random steps of this kind, a second search with two to four times the tries found a path more than 0.1 eV lower, or one with no barrier, in 6, where barriers averaged 1.0 eV. Six slower ones hadn't ended, and neither search can find a mechanism that wasn't among its routes.", "On our structures, mostly of non-metals, VASP's single points repeated 133 of r²SCAN+rVV10's barriers to 0.008 eV on average (1% of their mean size), and 159 reaction energies to 0.012 eV (1%). A finer k-mesh moved such values by under 0.01 eV on average (under 1%), and by 0.17 eV at most.", "Energies are electronic ones, extrapolated to no smearing, with no zero-point, thermal or entropy terms and no spin–orbit coupling. They hold for this slab and coverage, and the slab's size wasn't varied for this case."], "doubts": ["Some of these results are doubtful; see the notes after them."], "reacting_bonds": {"site_and_mechanism": "the group's H leaves with the other site's H", "bonds_to_form": ["H161–H159"], "bonds_to_break": ["Si160–H161", "Ge12–H159"]}, "outcome": "One saddle was found on the path.", "values": [{"quantity": "barrier", "definition": "The energy of the saddle less that of the surface before the step.", "eV": {"r²SCAN+rVV10": 2.43, "HSE06-D3(BJ)": 2.47, "rev-vdW-DF2": 2.22, "RPBE": 2.25}, "agreement": "The slab's 3 methods with dispersion span 0.25 eV, or 10% of r²SCAN+rVV10's value.", "zero_point_term_to_add_eV": {"r²SCAN+rVV10": -0.13}}, {"quantity": "reverse barrier", "definition": "The energy of the saddle less that of the path's end.", "eV": {"r²SCAN+rVV10": 0.1, "HSE06-D3(BJ)": 0.09, "rev-vdW-DF2": 0.0, "RPBE": 0.11}, "agreement": "The slab's 3 methods with dispersion span 0.10 eV.", "zero_point_term_to_add_eV": {"r²SCAN+rVV10": 0.03}}, {"quantity": "largest rise", "definition": "Each method's own largest rise from one state to a later one, between the reactants and the products, among the states that it calculated. In r²SCAN+rVV10 it's from the surface before the step to the saddle.", "eV": {"r²SCAN+rVV10": 2.43, "HSE06-D3(BJ)": 2.47, "rev-vdW-DF2": 2.26, "RPBE": 2.25}, "agreement": "The slab's 3 methods with dispersion span 0.21 eV, or 9% of r²SCAN+rVV10's value.", "zero_point_term_to_add_eV": {"r²SCAN+rVV10": -0.13}}, {"quantity": "reaction energy", "definition": "The energy of the products apart less that of the surface before the step. It's negative where the step releases energy. The surface after was relaxed from this path's end, and may not be in its lowest form.", "eV": {"r²SCAN+rVV10": 2.34, "HSE06-D3(BJ)": 2.42, "rev-vdW-DF2": 2.26, "RPBE": 2.11}, "agreement": "The slab's 3 methods with dispersion agree on the sign, and span 0.16 eV, or 7% of r²SCAN+rVV10's value. RPBE, without dispersion, has the same sign as r²SCAN+rVV10.", "zero_point_term_to_add_eV": {"r²SCAN+rVV10": -0.18}}, {"quantity": "reaction energy to the lowest product found", "definition": "The same equation's energy, to the lowest product of a separate search over sites and conformers, which a learned potential proposed and DFT relaxed. No path to that product was calculated. This case's series take this value. Its route or site, before it relaxed: the group's H leaves with the other site's H, and its Si atom bonds to that site. In it Ge12 is bonded to Si160, Si24, Si28 and Ge11; Si160 is bonded to H161, H162, Ge11 and Ge12. Its total moment in r²SCAN+rVV10 is 0.0 μB, unlike that of the surface after the step.", "eV": {"r²SCAN+rVV10": 1.17, "HSE06-D3(BJ)": 1.27, "rev-vdW-DF2": 1.07, "RPBE": 1.01}, "agreement": "The slab's 3 methods with dispersion agree on the sign, and span 0.20 eV, or 17% of r²SCAN+rVV10's value. RPBE, without dispersion, has the same sign as r²SCAN+rVV10."}, {"quantity": "reaction energy before anything leaves", "definition": "The energy of the path's end less that of the surface before the step.", "eV": {"r²SCAN+rVV10": 2.33, "HSE06-D3(BJ)": 2.38, "rev-vdW-DF2": 2.22, "RPBE": 2.14}, "agreement": "The slab's 3 methods with dispersion agree on the sign, and span 0.16 eV, or 7% of r²SCAN+rVV10's value. RPBE, without dispersion, has the same sign as r²SCAN+rVV10.", "zero_point_term_to_add_eV": {"r²SCAN+rVV10": -0.16}}, {"quantity": "desorption energy of what leaves", "definition": "The energy of the products apart less that of the path's end. It includes the surface's relaxation afterwards, and no barrier to it was searched for.", "eV": {"r²SCAN+rVV10": 0.02, "HSE06-D3(BJ)": 0.04, "rev-vdW-DF2": 0.04, "RPBE": -0.03}, "agreement": "The slab's 3 methods with dispersion agree on the sign, and span 0.02 eV.", "zero_point_term_to_add_eV": {"r²SCAN+rVV10": -0.02}}], "rate_constants": {"about": "log₁₀ of rates in s⁻¹ over one saddle at one site, by harmonic transition-state theory. Each takes its method's energies, and r²SCAN+rVV10's quantum vibrations of the atoms that the zero-point terms cover, with those under 50 cm⁻¹ raised to that. The spread is that of the methods with dispersion. It isn't the whole error, since tunnelling, other paths, anharmonic motion and the other atoms' entropy are left out. None is given where a barrier is too low for the theory, or from a molecule that the method binds by under 3kT. They haven't been checked against measurements, and aren't rates of growth or etching.", "tables": [{"of": "From the surface before the step over the saddle.", "rates": [{"celsius": 400, "log10_per_second": {"r²SCAN+rVV10": -3.4, "HSE06-D3(BJ)": -3.7, "rev-vdW-DF2": -1.9, "RPBE": -2.1}, "spread_in_decades": 1.8}, {"celsius": 600, "log10_per_second": {"r²SCAN+rVV10": 0.7, "HSE06-D3(BJ)": 0.5, "rev-vdW-DF2": 1.9, "RPBE": 1.7}, "spread_in_decades": 1.4}, {"celsius": 800, "log10_per_second": {"r²SCAN+rVV10": 3.3, "HSE06-D3(BJ)": 3.1, "rev-vdW-DF2": 4.3, "RPBE": 4.2}, "spread_in_decades": 1.2}, {"celsius": 1000, "log10_per_second": {"r²SCAN+rVV10": 5.1, "HSE06-D3(BJ)": 5.0, "rev-vdW-DF2": 5.9, "RPBE": 5.8}, "spread_in_decades": 0.9}]}]}, "notes": ["Where two minima follow each other on the path, the saddle between them wasn't located. They can differ in conformation or in bonding.", "rev-vdW-DF2's values are less sure, since the program warned of the path's end (changed spin).", "RPBE's values are less sure, since the program warned of the path's end (changed spin)."], "states": {"about": "All of these are r²SCAN+rVV10's, unless a key names another method. An atom's number is its place in the cell, and a bonded neighbour is any atom within about 1.3 times the sum of the covalent radii, which at a saddle can be a mere contact. Energies count from the surface before the step, with any arriving gas far away. An imaginary wavenumber is from DFT's curvature along a direction that the optimiser's model gave, so its size is a lower limit. Stiff vibrations are the harmonic ones above 1300 cm⁻¹, of the atoms around the reacting bonds alone. Bader's charges are left out where their basins were doubtful, and on a slab with covalent bonds between like atoms, where their signs can mislead. Löwdin's are on another scale, and are too positive by the electrons that their orbitals miss, as their mean shows. Atoms' moments are Hirshfeld's. A slab's gap and edges are those of the whole thin slab at its k-points, surface states and underside included, so they aren't the material's own. Those points omit Γ, so they can overstate even the slab's gap, and serve only to compare states. Where a molecule has no bound empty level, its LUMO is a state of its box. The dipole is the whole cell's, and is positive where its positive end is on top.", "in_order": [{"state": "the surface before the step", "is": "a minimum", "energy_eV": 0.0, "lengths_Å": {"H161–H159": 5.42, "Si160–H161": 1.49, "Ge12–H159": 1.54}, "stiff_vibrations_per_cm": [2056, 2204, 2218, 2218], "bonded_neighbours_Å": {"Ge12": "H159 1.54, Si24 2.39, Si28 2.39, Ge11 2.50", "H159": "Ge12 1.54", "Si160": "H162 1.48, H163 1.48, H161 1.49, Ge11 2.37", "H161": "Si160 1.49"}, "loewdin_charges_e": {"Ge12": 0.05, "H159": -0.02, "Si160": 0.44, "H161": -0.07, "mean of all atoms": 0.04}, "gap_eV": {"r²SCAN+rVV10": 1.99, "HSE06-D3(BJ)": 2.44}, "band_edges_from_the_vacuum_eV": {"r²SCAN+rVV10": {"highest_filled": -5.36, "lowest_empty": -3.37}, "HSE06-D3(BJ)": {"highest_filled": -5.61, "lowest_empty": -3.17}}, "dipole_e_Å": 0.22}, {"state": "the path's start", "is": "a minimum", "energy_eV": 0.0, "lengths_Å": {"H161–H159": 3.66, "Si160–H161": 1.48, "Ge12–H159": 1.54}}, {"state": "intermediate 1", "is": "a minimum", "energy_eV": 0.02, "lengths_Å": {"H161–H159": 3.47, "Si160–H161": 1.48, "Ge12–H159": 1.54}}, {"state": "the saddle", "is": "a saddle", "energy_eV": 2.43, "lengths_Å": {"H161–H159": 0.78, "Si160–H161": 2.4, "Ge12–H159": 2.43}, "angles_deg": {"Si160–H161–H159": 135, "Ge12–H159–H161": 129}, "imaginary_wavenumber_per_cm": 263, "stiff_vibrations_per_cm": [2176, 2208, 3512], "bonded_neighbours_Å": {"Ge12": "Si28 2.41, Si24 2.41, Ge11 2.52", "H159": "H161 0.78", "Si160": "H163 1.49, H162 1.49, Ge11 2.34", "H161": "H159 0.78"}, "loewdin_charges_e": {"Ge12": -0.02, "H159": 0.02, "Si160": 0.31, "H161": 0.01, "mean of all atoms": 0.04}, "moments_muB": {"cell": 0.0, "Si160": -0.55, "Ge12": 0.4}, "gap_eV": {"r²SCAN+rVV10": 1.07, "HSE06-D3(BJ)": 1.41}, "dipole_e_Å": 0.23}, {"state": "intermediate 2", "is": "a minimum", "energy_eV": 2.34, "lengths_Å": {"H161–H159": 0.74, "Si160–H161": 3.24, "Ge12–H159": 3.5}}, {"state": "the path's end", "is": "a minimum", "energy_eV": 2.33, "lengths_Å": {"H161–H159": 0.74, "Si160–H161": 3.65, "Ge12–H159": 3.21}, "stiff_vibrations_per_cm": [2179, 2210, 4376], "bonded_neighbours_Å": {"Ge12": "Si24 2.40, Si28 2.40, Ge11 2.55", "H159": "H161 0.74", "Si160": "H163 1.49, H162 1.49, Ge11 2.34", "H161": "H159 0.74"}, "loewdin_charges_e": {"Ge12": -0.02, "H159": 0.02, "Si160": 0.29, "H161": 0.05, "mean of all atoms": 0.04}, "moments_muB": {"cell": 2.0, "Si160": 0.7, "Ge12": 0.6}, "gap_eV": {"r²SCAN+rVV10": 0.95, "HSE06-D3(BJ)": 1.29}, "dipole_e_Å": 0.21}, {"state": "the surface after the step", "is": "a minimum", "stiff_vibrations_per_cm": [2177, 2205], "bonded_neighbours_Å": {"Ge12": "Si28 2.40, Si24 2.40, Ge11 2.53", "Si160": "H163 1.49, H162 1.49, Ge11 2.35"}, "loewdin_charges_e": {"Ge12": -0.02, "Si160": 0.28, "mean of all atoms": 0.04}, "moments_muB": {"cell": 2.0, "Si160": 0.72, "Ge12": 0.62}, "gap_eV": {"r²SCAN+rVV10": 1.02, "HSE06-D3(BJ)": 1.38}, "band_edges_from_the_vacuum_eV": {"r²SCAN+rVV10": {"highest_filled": -5.12, "lowest_empty": -4.1}, "HSE06-D3(BJ)": {"highest_filled": -5.3, "lowest_empty": -3.92}}, "dipole_e_Å": 0.19}, {"state": "the leaving gas", "is": "a molecule of H₂", "lengths_Å": {"H161–H159": 0.74}, "stiff_vibrations_per_cm": [4431], "bonded_neighbours_Å": {"H159": "H161 0.74", "H161": "H159 0.74"}, "loewdin_charges_e": {"H159": 0.04, "H161": 0.04, "mean of all atoms": 0.04}, "homo_lumo_gap_eV": {"r²SCAN+rVV10": 10.91, "HSE06-D3(BJ)": 11.49}}]}, "structures": {"about": "Positions in Å of the reacting groups and the atoms that hold them, with the vacuum along +z. The slab is periodic in its plane, so two bonded atoms may be printed a cell apart. The minima and saddles are r²SCAN+rVV10's.", "the path's start": "Ge11 8.35 7.69 15.05; Ge12 10.85 7.69 15.02; Si24 11.43 5.74 13.77; Si28 11.43 9.64 13.76; H159 11.41 7.69 16.46; Si160 7.51 7.79 17.26; H161 8.29 8.79 18.04; H162 6.09 8.21 17.24; H163 7.62 6.47 17.92", "the saddle": "Ge11 8.29 7.69 15.02; Ge12 10.81 7.69 15.07; Si24 11.43 5.75 13.78; Si28 11.43 9.62 13.78; H159 10.37 7.68 17.46; Si160 7.37 7.68 17.17; H161 9.68 7.68 17.83; H162 6.61 8.91 17.54; H163 6.59 6.47 17.52", "the path's end": "Ge11 8.30 7.69 15.06; Ge12 10.84 7.69 15.05; Si24 11.44 5.74 13.77; Si28 11.44 9.63 13.77; H159 10.47 7.56 18.23; Si160 7.08 7.69 17.06; H161 10.21 7.55 18.93; H162 7.26 8.90 17.90; H163 7.23 6.46 17.89"}, "notes_on_the_results": {"doubts": ["On this path the group's Si atom doesn't bond to the site that has lost its H. So the path's reaction energy, and any reverse barrier, are those of a form that lies well above the lowest product.", "The total spin changes between intermediate 2 and the path's end. The crossing between the spin states wasn't calculated, and may lie higher or slow the step.", "The single point of the path's end has a force of 0.15 eV/Å, where the run that made its structure had 0.02."]}, "run_times": ["relaxations with the learned potential PET-MAD and D3(BJ) (163 atoms): 66 s on 8 vCPUs (AMD EPYC).", "search for the step's paths with the learned potential PET-MAD and D3(BJ) (163 atoms): 2,264 s on 16 vCPUs (AMD EPYC).", "r²SCAN+rVV10 relaxation in our DFT code, with the learned potential PET-MAD choosing the steps, 3 runs (161 to 163 atoms): 55 to 495 s each on 16 vCPUs (AMD EPYC, Intel Xeon).", "r²SCAN+rVV10 single point in our DFT code, with a search for lower electronic states, 14 runs (161 to 163 atoms): 131 to 1,207 s each on 16 vCPUs (AMD EPYC, Intel Xeon).", "r²SCAN+rVV10 search for saddles and their ends in our DFT code, with the learned potential PET-MAD choosing the steps, 2 runs (163 atoms): 2,952 to 9,222 s each on 16 vCPUs (AMD EPYC).", "r²SCAN+rVV10 relaxation of a molecule in our DFT code, with the learned potential PET-MAD choosing the steps (2 atoms): 38 s on 8 vCPUs (Intel Xeon).", "r²SCAN+rVV10 single point of a molecule in our DFT code, with a search for lower electronic states (2 atoms): 21 s on 8 vCPUs (AMD EPYC).", "rev-vdW-DF2 single point of a molecule in our DFT code, with a search for lower electronic states (2 atoms): 11 s on 8 vCPUs (AMD EPYC).", "RPBE single point of a molecule in our DFT code, with a search for lower electronic states (2 atoms): 7 s on 8 vCPUs (AMD EPYC).", "HSE06-D3(BJ) single point of a molecule in our DFT code, with a search for lower electronic states (2 atoms): 13 s on 8 vCPUs (AMD EPYC).", "rev-vdW-DF2 single point in our DFT code, with a search for lower electronic states, 2 runs (161 to 163 atoms): 90 to 94 s each on 16 vCPUs (AMD EPYC).", "RPBE single point in our DFT code, with a search for lower electronic states, 2 runs (161 to 163 atoms): 80 to 191 s each on 16 vCPUs (AMD EPYC, Intel Xeon).", "HSE06-D3(BJ) single point in our DFT code, with a search for lower electronic states (163 atoms): 25 s on one H100.", "rev-vdW-DF2 single points on 3 structures in our DFT code, with a search for lower electronic states (163 atoms): 805 s on 16 vCPUs (AMD EPYC).", "RPBE single points on 3 structures in our DFT code, with a search for lower electronic states (163 atoms): 1,665 s on 16 vCPUs (Intel Xeon).", "HSE06-D3(BJ) single points on 3 structures in our DFT code, with a search for lower electronic states (163 atoms): 76 s on one H200.", "r²SCAN+rVV10 force constants by finite differences in our DFT code, 4 runs (161 to 163 atoms): 951 to 4,002 s each on 16 vCPUs (AMD EPYC).", "r²SCAN+rVV10 force constants by finite differences in our DFT code (2 atoms): 25 s on 8 vCPUs (AMD EPYC).", "search for the lowest product with the learned potential PET-MAD and D3(BJ) (163 atoms): 520 s on 16 vCPUs (AMD EPYC).", "HSE06-D3(BJ) single point in our DFT code, with a search for lower electronic states (161 atoms): 837 s on 16 vCPUs (Intel Xeon).", "a run of our DFT code that needed more memory (161 atoms): 1,325 s on 16 vCPUs (Intel Xeon).", "ωB97M-V single point in our DFT code, with a search for lower electronic states (161 atoms): 2,418 s on 32 vCPUs (Intel Xeon)."]}